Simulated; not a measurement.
{"formula": "K2Mg(CO3)2", "space_group": "R-3m", "property": "the elastic constants, and the bulk, shear and Young's moduli", "method": {"name": "small strains, starting from the crystal as relaxed in revPBE", "program": "our DFT code", "run_in": "revPBE", "as_run": ["Our DFT code strained the relaxed crystal, in revPBE."], "by_quantity": ["bulk modulus: revPBE, Hill's mean"], "in_general": "The cell is strained slightly along each independent direction, its atoms are relaxed, and the elastic constants are read from the stresses, in the ground state's own method and magnetic order. The moduli are Hill's means for a dense polycrystal at 0 K. They say how a perfect crystal gives at first, and nothing of when it yields or breaks. Our DFT code, VASP or ABINIT gives the forces and stresses, and our own scripts fit the constants to them. Outside our DFT code they also relax the atoms, and they correct VASP's stress for its cutoff."}, "notes": ["Our DFT code strained the relaxed crystal, in revPBE."], "caution": "Some of these results are doubtful; see the notes after them.", "values": {"bulk_modulus_in_GPa": 35, "shear_modulus_in_GPa": 22, "Young's_modulus_in_GPa": 56}, "structure": {"cell": {"a": 5.264, "c": 18.597}, "sites": [["K", "6c", 0, 0, 0.2151], ["Mg", "3a", 0, 0, 0], ["C", "6c", 0, 0, 0.4007], ["O", "18h", 0.1429, 0.8571, 0.5979]], "relaxed_in": "revPBE", "starting_structure": "a calculated one from the Materials Project"}, "notes_on_the_results": {"notes": ["Elastic constants in GPa (atoms relaxed under strains of about 1%, x along a and y in the plane of a and b): C₁₁ = 121, C₁₂ = 41.7, C₁₃ = 10.1, C₃₃ = 31.5, C₄₄ = 12.0, C₁₄ = −2.5.", "A polycrystal, by Hill's mean: bulk modulus 35.3 GPa, shear modulus 22.5 GPa, Young's modulus 55.7 GPa, Poisson's ratio 0.24. The crystal is so anisotropic that the mean is only a rough guide, since Reuss's and Voigt's bounds put the bulk modulus between 26.5 and 44.1 GPa and the shear modulus between 18.2 and 26.8 GPa."]}, "run_times": {"this_calculation": ["Our DFT code, revPBE relaxation in a fixed cell for the elastic constants, 4 runs (11 atoms, 196 k-points): from 7 s (5 steps) to 14 s (6 steps) on 16 vCPUs, summing to 43 s.", "Our DFT code, revPBE relaxation in a fixed cell for the elastic constants (11 atoms, 196 k-points, 2 steps): 13 s on 4 vCPUs (AMD EPYC).", "Together these used 12 vCPU-minutes."]}}